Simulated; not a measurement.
{"material": "Sn(100) on LiCl(110) (rock salt structure)", "family": "metal films on oxides and halides", "design": {"metal": "Sn(100)", "substrate": "LiCl(110)"}, "interface": "Sn(100) on LiCl(110) (rock salt structure)", "metal_structure": "β-tin", "model": "A clean film on a clean face, at 0 K. It is strained to a common cell with at least six of its atoms to a layer, and never to a smaller one or a multiple of that, even where the two lattices match, so it usually meets the face at many different sites. The work of adhesion is the work to part them, or twice the metal's surface energy if that is less. The contact angle follows from it by the Young–Dupré equation.", "method": "r²SCAN+rVV10 with PAW, in the DFT code. The learned potential PET-MAD searched for the face's reconstruction and the film's placing, and DFT relaxed the lowest that it found, with the ceramic's lower half held and the film's outer layers rigid. There is no dipole correction. Each material's crystal, the ceramic's surface energy and the metal's were calculated once beforehand, and aren't among this design's timed runs. The crystals are from the DFT code, and a surface energy whose method isn't given above is from the DFT code.", "check_against_measurements": {"summary": "The work of adhesion was compared with published wetting, mostly read at second hand (Harding 1970, Ogino 1973, Li 1992, Gladkikh 2015, and others). Nearly all is of liquid drops, whose works were divided by 0.78, the median ratio of the liquids' measured tensions to the calculated surface energies. On 46 pairs, changes were 0.73 J/m² off, against 0.84 for predicting none, but changes of substrate alone were no better than predicting none, and Fe, Co and Ni on silica came out about 1 J/m² too low. So the least change is supported only for a change of metal. A single contact angle, fitted to all pairs, does better, at 0.60. Pairs that reacted in the laboratory were left out, though some are allowed here, such as Ti on MgO. The angle was not scored, and the height and the barrier are unchecked. Three pairs that were found later, on Y₂O₃ and BaTiO₃, were missed by 0.4 to 0.6 J/m², and leave those figures nearly as they are. Only 16 of the listed crystals were compared, so the rest are unchecked, as are films of Sb, Bi and compounds.", "properties": {"work of adhesion": {"bar": "missed, with an error in a change of 0.73 J/m² where at most 0.45 was allowed, and 73% of signs right where 80% were needed", "least_change_taken_as_resolved": "0.8 J/m²"}}, "failed": {"a work of adhesion's change between two substrates": "an error in a change of 0.68 J/m², against a bar of 0.45 and 0.60 for predicting no change"}}, "work_of_adhesion_J_per_m2": 0.31, "work_to_part_J_per_m2": 0.31, "work_to_part_before_sides_relax_J_per_m2": 0.33, "work_to_part_by_PET_MAD_J_per_m2": 0.1, "given_back_as_sides_relax_J_per_m2": {"film": 0.01, "ceramic": 0.01}, "contact_angle_degrees": 118, "metal_surface_energy_J_per_m2": 0.59, "ceramic_surface_energy_mean_of_both_faces_J_per_m2": 0.5, "first_layer_above_highest_ceramic_atom_angstrom": 3.16, "first_layer_to_nearest_ceramic_atom": {"Sn–Cl": {"least_angstrom": 3.24, "mean_angstrom": 3.67, "film_atoms": 12, "film_atoms_near_the_least": 5, "near_means_within_angstrom": 0.35}, "Sn–Li": {"least_angstrom": 3.35, "mean_angstrom": 3.8, "film_atoms": 12, "film_atoms_near_the_least": 3, "near_means_within_angstrom": 0.35}}, "in_the_top_angstrom_of_a_cell_of_the_bare_face": "1 Cl and 1 Li", "area_angstrom2": 109.5, "film_principal_strains": [-0.0002, -0.014], "angle_as_laid_between_film_shortest_in_plane_bond_and_face_shortest_repeat_degrees": 20.4, "k_mesh": [4, 2, 1], "electron_barrier_with_HSE06_edges_eV": 3.91, "ceramic_HSE06_gap_on_its_mesh_eV": 7.9, "barrier_range_over_the_middle_atoms_eV": 0.48, "barrier_definition": "The bulk's HSE06 conduction edge, lined up on the electrostatic potential at the slab's middle atoms, less the slab's r²SCAN+rVV10 Fermi level. The range is the span of those atoms' line-ups. That span is between single sites of a thin, relaxed slab, and isn't the mean's error. In 173 test designs the innermost atoms alone moved the mean by at most about 0.25 eV.", "crystals": ["LiCl is indexed in Fm-3m, with a = 5.080 Å, as DFT relaxed it. It started from the Crystallography Open Database's entry 1010326, which PET-MAD relaxed first."], "structure_relaxed_by_PET_MAD": {"cell_angstrom": [[3.592, 5.08, 0.0], [-14.368, 10.16, 0.0], [0.0, 0.0, 30.335]], "elements": ["Cl", "Cl", "Cl", "Cl", "Cl", "Cl", "Li", "Li", "Li", "Li", "Li", "Li", "Cl", "Cl", "Cl", "Cl", "Cl", "Cl", "Li", "Li", "Li", "Li", "Li", "Li", "Cl", "Cl", "Cl", "Cl", "Cl", "Cl", "Li", "Li", "Li", "Li", "Li", "Li", "Cl", "Cl", "Cl", "Cl", "Cl", "Cl", "Li", "Li", "Li", "Li", "Li", "Li", "Cl", "Cl", "Cl", "Cl", "Cl", "Cl", "Li", "Li", "Li", "Li", "Li", "Li", "Sn", "Sn", "Sn", "Sn", "Sn", "Sn", "Sn", "Sn", "Sn", "Sn", "Sn", "Sn", "Sn", "Sn", "Sn", "Sn", "Sn", "Sn", "Sn", "Sn", "Sn", "Sn", "Sn", "Sn", "Sn", "Sn", "Sn", "Sn", "Sn", "Sn", "Sn", "Sn", "Sn", "Sn", "Sn", "Sn", "Sn", "Sn", "Sn", "Sn", "Sn", "Sn", "Sn", "Sn", "Sn", "Sn", "Sn", "Sn"], "positions_angstrom": [[-10.784, 12.697, 5.5], [-7.192, 7.617, 5.5], [-7.192, 12.697, 5.5], [-3.6, 7.617, 5.5], [-0.008, 2.537, 5.5], [-0.008, 7.617, 5.5], [-10.781, 10.146, 5.786], [-3.597, 10.146, 5.786], [-7.189, 10.146, 5.786], [-3.597, 5.066, 5.786], [-10.781, 15.226, 5.786], [-0.005, 5.066, 5.786], [-8.986, 10.158, 7.337], [-5.394, 5.078, 7.337], [-5.394, 10.158, 7.337], [-1.802, 5.078, 7.337], [-12.578, 10.158, 7.337], [1.79, 5.078, 7.337], [-8.997, 12.692, 7.188], [-5.405, 7.612, 7.188], [-8.997, 7.612, 7.188], [-1.813, 7.612, 7.188], [1.779, 2.533, 7.188], [-1.813, 2.533, 7.188], [-10.776, 12.7, 9.146], [-7.184, 7.62, 9.146], [-10.776, 7.62, 9.146], [-3.592, 7.62, 9.146], [0.0, 2.54, 9.146], [-3.592, 2.54, 9.146], [-10.776, 10.16, 9.146], [-7.184, 5.08, 9.146], [-7.184, 10.16, 9.146], [-3.592, 5.08, 9.146], [0.0, 0.0, 9.146], [0.0, 5.08, 9.146], [-8.985, 10.161, 10.984], [-5.389, 5.087, 10.981], [-5.394, 10.157, 10.982], [-1.792, 5.085, 10.988], [-12.578, 10.161, 10.984], [1.794, 5.076, 10.99], [-8.97, 12.7, 11.031], [-5.392, 7.625, 11.022], [-8.986, 7.621, 11.028], [-1.789, 7.626, 11.029], [1.795, 2.542, 11.026], [-1.803, 2.543, 11.031], [-10.778, 12.694, 12.79], [-7.191, 7.617, 12.773], [-7.187, 12.698, 12.777], [-3.589, 7.632, 12.78], [-0.008, 2.538, 12.79], [0.001, 7.632, 12.78], [-10.784, 10.153, 12.53], [-3.597, 10.17, 12.527], [-7.189, 10.176, 12.533], [-3.592, 5.075, 12.527], [-10.778, 15.247, 12.544], [0.007, 5.095, 12.546], [-17.766, 18.167, 16.087], [-12.939, 14.849, 16.057], [-22.559, 21.573, 16.161], [-15.981, 20.706, 16.129], [-11.144, 17.384, 16.104], [-20.744, 24.119, 16.128], [-20.173, 19.852, 16.125], [-15.413, 16.437, 16.137], [-10.625, 13.035, 16.106], [-18.386, 22.387, 16.104], [-13.598, 18.978, 16.153], [-8.829, 15.572, 16.096], [-19.127, 21.336, 18.913], [-14.344, 17.939, 18.961], [-9.54, 14.584, 18.884], [-20.92, 18.805, 18.92], [-16.142, 15.392, 18.899], [-11.338, 12.039, 18.951], [-17.036, 19.214, 18.91], [-12.262, 15.804, 18.86], [-21.814, 22.62, 18.958], [-15.243, 21.75, 18.921], [-10.458, 18.354, 18.953], [-20.021, 25.163, 18.899], [-17.562, 18.474, 21.901], [-12.772, 15.087, 21.901], [-22.351, 21.86, 21.901], [-15.766, 21.014, 21.901], [-10.976, 17.627, 21.901], [-20.555, 24.4, 21.901], [-20.405, 19.532, 21.901], [-15.616, 16.146, 21.901], [-10.827, 12.759, 21.901], [-18.609, 22.072, 21.901], [-13.82, 18.686, 21.901], [-9.031, 15.299, 21.901], [-19.058, 21.437, 24.835], [-14.269, 18.051, 24.835], [-9.48, 14.664, 24.835], [-20.854, 18.897, 24.835], [-16.065, 15.511, 24.835], [-11.276, 12.124, 24.835], [-17.113, 19.109, 24.835], [-12.324, 15.722, 24.835], [-21.902, 22.496, 24.835], [-15.317, 21.649, 24.835], [-10.528, 18.262, 24.835], [-20.106, 25.035, 24.835]]}, "structure_relaxed_by_DFT": {"cell_angstrom": [[3.592, 5.08, 0.0], [-14.368, 10.16, 0.0], [0.0, 0.0, 30.335]], "elements": ["Cl", "Cl", "Cl", "Cl", "Cl", "Cl", "Li", "Li", "Li", "Li", "Li", "Li", "Cl", "Cl", "Cl", "Cl", "Cl", "Cl", "Li", "Li", "Li", "Li", "Li", "Li", "Cl", "Cl", "Cl", "Cl", "Cl", "Cl", "Li", "Li", "Li", "Li", "Li", "Li", "Cl", "Cl", "Cl", "Cl", "Cl", "Cl", "Li", "Li", "Li", "Li", "Li", "Li", "Cl", "Cl", "Cl", "Cl", "Cl", "Cl", "Li", "Li", "Li", "Li", "Li", "Li", "Sn", "Sn", "Sn", "Sn", "Sn", "Sn", "Sn", "Sn", "Sn", "Sn", "Sn", "Sn", "Sn", "Sn", "Sn", "Sn", "Sn", "Sn", "Sn", "Sn", "Sn", "Sn", "Sn", "Sn", "Sn", "Sn", "Sn", "Sn", "Sn", "Sn", "Sn", "Sn", "Sn", "Sn", "Sn", "Sn", "Sn", "Sn", "Sn", "Sn", "Sn", "Sn", "Sn", "Sn", "Sn", "Sn", "Sn", "Sn"], "positions_angstrom": [[-10.784, 12.697, 5.5], [-7.192, 7.617, 5.5], [-7.192, 12.697, 5.5], [-3.6, 7.617, 5.5], [-0.008, 2.537, 5.5], [-0.008, 7.617, 5.5], [-10.781, 10.146, 5.786], [-3.597, 10.146, 5.786], [-7.189, 10.146, 5.786], [-3.597, 5.066, 5.786], [-10.781, 15.226, 5.786], [-0.005, 5.066, 5.786], [-8.986, 10.158, 7.337], [-5.394, 5.078, 7.337], [-5.394, 10.158, 7.337], [-1.802, 5.078, 7.337], [-12.578, 10.158, 7.337], [1.79, 5.078, 7.337], [-8.997, 12.692, 7.188], [-5.405, 7.612, 7.188], [-8.997, 7.612, 7.188], [-1.813, 7.612, 7.188], [1.779, 2.533, 7.188], [-1.813, 2.533, 7.188], [-10.776, 12.7, 9.146], [-7.184, 7.62, 9.146], [-10.776, 7.62, 9.146], [-3.592, 7.62, 9.146], [0.0, 2.54, 9.146], [-3.592, 2.54, 9.146], [-10.776, 10.16, 9.146], [-7.184, 5.08, 9.146], [-7.184, 10.16, 9.146], [-3.592, 5.08, 9.146], [0.0, 0.0, 9.146], [0.0, 5.08, 9.146], [-9.0, 10.137, 10.96], [-5.385, 5.094, 10.946], [-5.394, 10.152, 10.947], [-1.779, 5.106, 10.963], [-12.599, 10.141, 10.954], [1.81, 5.091, 10.957], [-8.994, 12.685, 11.029], [-5.392, 7.623, 11.008], [-9.001, 7.615, 11.02], [-1.778, 7.63, 11.02], [1.788, 2.536, 11.028], [-1.79, 2.552, 11.032], [-10.789, 12.636, 12.713], [-7.193, 7.609, 12.71], [-7.193, 12.65, 12.72], [-3.589, 7.644, 12.708], [-0.004, 2.582, 12.716], [0.003, 7.681, 12.721], [-10.84, 10.125, 12.557], [-3.592, 10.167, 12.519], [-7.2, 10.157, 12.528], [-3.58, 5.092, 12.529], [-10.785, 15.236, 12.623], [0.052, 5.108, 12.571], [-17.742, 18.154, 15.964], [-12.702, 15.136, 15.502], [-22.608, 21.635, 15.995], [-15.945, 20.709, 15.928], [-10.876, 17.625, 15.963], [-20.751, 24.164, 15.963], [-20.19, 19.843, 15.947], [-15.443, 16.314, 15.907], [-10.911, 12.772, 15.953], [-18.399, 22.394, 15.97], [-13.582, 18.852, 15.99], [-9.073, 15.26, 15.516], [-19.172, 21.291, 18.725], [-14.275, 17.933, 18.798], [-9.455, 14.738, 18.486], [-20.956, 18.757, 18.735], [-16.088, 15.401, 18.696], [-11.271, 12.165, 18.854], [-16.985, 19.229, 18.729], [-12.325, 15.672, 18.468], [-21.851, 22.647, 18.781], [-15.205, 21.761, 18.722], [-10.51, 18.248, 18.858], [-20.038, 25.186, 18.716], [-17.552, 18.477, 21.7], [-12.763, 15.09, 21.7], [-22.341, 21.863, 21.7], [-15.756, 21.017, 21.7], [-10.967, 17.63, 21.7], [-20.545, 24.403, 21.7], [-20.396, 19.535, 21.7], [-15.606, 16.148, 21.7], [-10.817, 12.762, 21.7], [-18.6, 22.075, 21.7], [-13.81, 18.688, 21.7], [-9.021, 15.302, 21.7], [-19.049, 21.44, 24.634], [-14.26, 18.053, 24.634], [-9.47, 14.667, 24.634], [-20.845, 18.9, 24.634], [-16.055, 15.514, 24.634], [-11.266, 12.127, 24.634], [-17.103, 19.112, 24.634], [-12.314, 15.725, 24.634], [-21.892, 22.498, 24.634], [-15.307, 21.652, 24.634], [-10.518, 18.265, 24.634], [-20.096, 25.038, 24.634]]}, "run_times": ["search of a film's placings with PET-MAD (108 atoms): 62 s on 16 vCPUs (AMD EPYC).", "r²SCAN+rVV10 relaxation of a slab, 5 runs (48 to 108 atoms): 52 to 733 s each on 16 vCPUs (AMD EPYC, Intel Xeon).", "r²SCAN+rVV10 relaxation of a joined cell (108 atoms): 108 s on 16 vCPUs (Intel Xeon).", "r²SCAN+rVV10 relaxation of a bare slab, 2 runs (60 atoms): 30 to 47 s each on 16 vCPUs (AMD EPYC).", "r²SCAN+rVV10 relaxation of a bare film in the DFT code, 2 runs (48 atoms): 85 to 88 s each on 16 vCPUs (AMD EPYC, Intel Xeon).", "r²SCAN+rVV10 single point of a crystal (2 atoms): 4 s on 16 vCPUs (Intel Xeon).", "HSE06 single point of a crystal (2 atoms): 6 s on 16 vCPUs (Intel Xeon).", "r²SCAN+rVV10 single point of a joined cell (108 atoms): 26 s on 16 vCPUs (AMD EPYC)."]}